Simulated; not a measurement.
{"formula": "HgN2F2", "space_group": "C2/m", "property": "band gap", "method": {"name": "HSE06, without phonons or spin–orbit coupling, but for the values that name the coupling", "program": "dft", "known_error": "In our tests on 150 semiconductors to which it gave 1 to 4 eV, HSE06 missed the measured gap by 0.3 eV on average, and was up to about 1 eV too narrow in ionic ones."}, "notes": ["The change that spin–orbit coupling makes to the gap is from HSE06 made self-consistent with it.", "In our tests on 16 gaps under 4 eV, HSE06 with the coupling was 0.2 eV narrower than measured on average, and it can be 1 eV narrower in an ionic crystal.", "Coordinates of k are in the reciprocal axes of the conventional cell."], "values": {"band_gap_eV": 3.88, "gap_type": "direct", "valence_top_at": "zone-boundary point k = (0, 0, 0.5)", "conduction_bottom_at": "zone-boundary point k = (0, 0, 0.5)", "least_direct_gap_eV": 3.88, "band_gap_with_spin_orbit_eV": 3.63, "least_direct_gap_with_spin_orbit_eV": 3.63}, "structure": {"cell": {"a": 6.349, "b": 3.65, "c": 7.223, "beta": 96.71}, "sites": [["Hg", "2a", 0, 0, 0], ["N", "4i", 0.0295, 0, 0.4319], ["F", "4i", 0.3169, 0, 0.8671]], "relaxed_in": "r²SCAN+rVV10", "starting_structure": "a calculated one from the Alexandria database"}, "ground_state": {"method": "r²SCAN+rVV10", "program": "dft", "energy_above_hull_meV_per_atom": 73, "band_gap_eV": 2.51, "band_gap_with_spin_orbit_eV": 2.26, "magnetic_order": "none"}, "run_times": {"this_property": ["HSE06 single point with band energies (5 atoms, 144 k-points, bands at 3 k-points): 13 s on 16 vCPUs (Intel Xeon).", "HSE06 single point (5 atoms, 50 k-points): 6 s on 16 vCPUs (Intel Xeon).", "HSE06+SOC single point (5 atoms, 50 k-points): 7 s on 16 vCPUs (AMD EPYC).", "Together these used 6.9 vCPU-minutes."]}}